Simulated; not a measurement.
{"formula": "Ba2GaBiSb", "space_group": "Pmmn", "property": "orbital make-up of the electronic states", "method": {"name": "r²SCAN+rVV10, with Löwdin's projections of the states", "program": "our DFT code", "known_error": "In our tests on 61 crystals, our DFT code and VASP agreed within 0.05 eV on a centre and 1 point on a share nine times in ten, but another choice of orbitals often changes a share by 10 to 60% of itself, and typically moves a centre by 0.1 eV, or by 0.3 for an early metal's d and 0.7 for a metal's p."}, "notes": ["Our DFT code projects the states on free atoms' orbitals, made orthogonal by Löwdin's method, and our own script averages over energy, so counts and shares are approximate.", "A shell's centre is the mean energy of the middle 80% of its filled states, over all its element's atoms, and its marks are the means around their 10% and 90% points. Its count includes its share of the bonds, so a formally empty shell has one too.", "Energies are from the Fermi level, and states are counted down to −17 eV. A shell may have gaps between its marks, so its centre is a mean and needn't be a level. Weight in a distant band can pull a mark far out, and the centre too.", "Densities of states are of both spins, and are converged to about 5%, except beside narrow peaks and in dips. Those at the Fermi level are averaged over about 0.1 eV, so beside a steep edge they take in its tail.", "The rest of the states lies in shells that aren't named, such as most elements' outer s, or in no orbital, as between the atoms. Most metals' empty p shells aren't projected on, so their neighbours' counts and shares take in part of that weight.", "The empty d shell of Ba is projected on for the shares, and not for the counts.", "The d shell of Ba is wide enough to take in part of the neighbours' states, so its weight at the Fermi level can be too high.", "These states are calculated without spin–orbit coupling, which would split Ba 5p, Bi 6p and Sb 5p."], "structure": {"origin_choice": 2, "cell": {"a": 5.051, "b": 9.007, "c": 8.312}, "sites": [["Ba", "4e", 0.25, 0.0017, 0.2318], ["Ga", "2a", 0.25, 0.25, 0.5779], ["Bi", "2b", 0.25, 0.75, 0.5734], ["Sb", "2a", 0.25, 0.25, 0.8942]], "relaxed_in": "r²SCAN+rVV10", "starting_structure": "a calculated one from the Alexandria database"}, "values": {"filled_shells": {"Ba 5p": {"electrons_per_atom": 6.0, "centre_eV": -14.12, "lower_mark_eV": -14.3, "upper_mark_eV": -13.9}, "Ga 4s": {"electrons_per_atom": 1.4, "centre_eV": -6.41, "lower_mark_eV": -10.2, "upper_mark_eV": -3.0}, "Ga 4p": {"electrons_per_atom": 2.2, "centre_eV": null, "lower_mark_eV": null, "upper_mark_eV": -0.5}, "Bi 6s": {"electrons_per_atom": 1.7, "centre_eV": -10.85, "lower_mark_eV": -11.5, "upper_mark_eV": -7.1}, "Bi 6p": {"electrons_per_atom": 4.0, "centre_eV": -2.19, "lower_mark_eV": -5.0, "upper_mark_eV": -1.0}, "Sb 5s": {"electrons_per_atom": 1.7, "centre_eV": -9.01, "lower_mark_eV": -9.6, "upper_mark_eV": -6.1}, "Sb 5p": {"electrons_per_atom": 4.5, "centre_eV": -1.95, "lower_mark_eV": -4.1, "upper_mark_eV": -1.2}}, "states_at_the_fermi_level_per_eV_per_atom": 0.43, "mean_states_per_eV_per_atom_in_ranges_from_the_fermi_level": {"−1.5 to 0 eV": 0.43, "−0.3 to 0 eV": 0.33, "0 to 0.3 eV": 0.39, "0 to 1.5 eV": 0.49}, "shares_at_the_fermi_level_percent": {"Ba 5d": 37, "Ga 4p": 37, "Bi 6p": 10, "Sb 5p": 6, "Ga 4s": 3, "Bi 6s": 1, "the rest": 4}, "states_at_the_fermi_level_per_eV_per_atom_of_its_element": {"Ba 5d": 0.4, "Ga 4s": 0.072, "Ga 4p": 0.8, "Bi 6s": 0.027, "Bi 6p": 0.22, "Sb 5s": 0.002, "Sb 5p": 0.14}}, "ground_state": {"method": "r²SCAN+rVV10", "program": "our DFT code", "energy_above_hull_meV_per_atom": 66, "magnetic_order": "none"}, "notes_on_the_results": {"notes": ["Part of Ga 4p lies far down, among the s bands, which pull its lower mark down to −10.8 eV, and can pull its centre too, which comes out at −3.39 eV, so neither is given as a value.", "Within 1.5 eV of the Fermi level the density of states, per eV and atom and averaged over about 0.1 eV, is highest (1.30) at the lower end of that range. Within 1.5 eV of the Fermi level it is lowest (0.13) at −0.45 eV.", "The remaining notes are on the crystal's structure and ground state.", "The crystal's relaxation began in space group P2_1/m with 10 atoms in the primitive cell, and ended within 0.03 Å of the higher symmetry of space group Pmmn."]}, "run_times": {"this_property": ["Our DFT code, r²SCAN+rVV10 single point with density of states, 2 runs (10 atoms, 140 k-points, 832-point k-mesh for the density of states): 59 to 61 s each on 16 vCPUs (AMD EPYC).", "Of these, the runs added for the analysis of the shells (methods run: r²SCAN+rVV10) used 16 vCPU-minutes.", "Of these, the runs added for the analysis of the Fermi level (methods run: r²SCAN+rVV10) used 16 vCPU-minutes.", "A calculation may also rest on runs that weren't added for it."]}}